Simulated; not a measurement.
{"formula": "AlTiV2O6", "space_group": "R3", "property": "relaxed structure and formation energy", "method": {"name": "r²SCAN+U (U = 1.4 eV on Ti and 1 eV on V)", "program": "dft", "known_error": "On oxides and halides with a U in our tests, it missed measured formation enthalpies by 0.03 eV per atom and volumes by 1% on average. Its competing phases and elements may have used any of our builds. Put on one zero, their energies agreed within 0.13 meV per atom in nine of ten, but about one magnetic run in fifty ended in another state."}, "notes": ["A learned potential took the relaxation's first steps, and DFT finished it. No distortion of lower symmetry was looked for, except any that an order of spins or orbitals brings, so the crystal may be unstable against one.", "The hull is built from a list of measured and predicted phases of these elements, in the same method. Most of those were relaxed by a learned potential and then loosely by DFT, which in a few left the potential's cell as it was.", "The energies of the metals with a U, and of O₂, F₂ and Cl₂, each have a shift that is fitted to measured formation enthalpies.", "A label such as V1 counts that element's sites, in the structure's order.", "The formation energy is relative to fcc Al, Ti's fitted energy, V's fitted energy and O₂'s fitted energy.", "Our list of phases has no other structure of this formula, so none was compared.", "Its gap is called direct or indirect in the zone of the magnetic cell, which is twice as large as the crystal's primitive cell and folds its bands.", "In our tests on oxides, the gap in r²SCAN with a U missed measured ones by 0.5 eV on average, and was about as often too wide as too narrow.", "r²SCAN+U can choose the wrong magnetic order, or give one to a crystal that really has none."], "caution": "Some of these results are doubtful; see the notes after them.", "values": {"formation_energy_eV_per_atom": -2.886, "energy_above_hull_meV_per_atom": 46, "band_gap_eV": 0.62, "gap_is_direct": false, "least_direct_gap_eV": 0.64, "density_g_per_cm3": 4.58, "volume_Å3_per_atom": 9.88, "magnetic_order": "antiferromagnetic", "kind_of_order_is_decided_in_this_method": true, "net_moment_μB_per_formula_unit": 0.0, "dimensions_of_bonding": 3, "is_polar": true, "nearest_neighbours_Å": {"Al–O": 1.85, "Ti–O": 1.92, "V–O": 2.0}, "neighbours": {"Al": "6 O (3 at 1.85 and 3 at 2.02 Å) [AlO₆ octahedron, angles 81 to 99°]", "Ti": "6 O (3 at 1.92 and 3 at 2.10 Å) [TiO₆ octahedron, angles 78 to 99°]", "V1": "6 O (3 at 2.07 and 3 at 2.10 Å) [VO₆ octahedron, angles 77 to 102°]", "V2": "6 O (3 at 2.00 and 3 at 2.03 Å) [VO₆ octahedron, angles 81 to 102°]", "O1": "1 Al at 1.85 Å, 2 V at 2.03 and 2.07 Å and 1 Ti at 2.10 Å", "O2": "1 Ti at 1.92 Å, 2 V at 2.00 and 2.10 Å and 1 Al at 2.02 Å"}, "shortest_distances_of_other_pairs_Å": {"Ti–V": 2.77, "Al–V": 2.78, "V–V": 3.66, "Al–Ti": 3.66}, "lowest_mixture_of_other_formulas": [{"formula": "AlV2O4", "space_group": "C2/m", "share_of_atoms": 0.7, "formation_energy_eV_per_atom": -2.774, "structure_is_from": "the Materials Project"}, {"formula": "TiO2", "space_group": "I4_1/amd", "share_of_atoms": 0.3, "formation_energy_eV_per_atom": -3.301, "structure_is_from": "the Materials Project"}], "energy_above_that_mixture_meV_per_atom": 46}, "structure": {"cell": {"a": 4.993, "c": 13.724}, "sites": [["Al", "3a", 0, 0, 0], ["Ti", "3a", 0, 0, 0.4981], ["V", "3a", 0, 0, 0.2028], ["V", "3a", 0, 0, 0.7001], ["O", "9b", 0.0129, 0.3776, 0.2695], ["O", "9b", 0.0207, 0.6492, 0.7636]], "relaxed_in": "r²SCAN+U (U = 1.4 eV on Ti and 1 eV on V)", "before_relaxation": {"source": "a calculated one from the Alexandria database", "space_group": "R3", "cell": {"a": 5.062, "c": 13.914}, "sites": [["Al", "3a", 0, 0, 0], ["Ti", "3a", 0, 0, 0.4981], ["V", "3a", 0, 0, 0.2047], ["V", "3a", 0, 0, 0.7008], ["O", "9b", 0.0123, 0.3815, 0.2703], ["O", "9b", 0.0168, 0.6443, 0.7643]]}}, "notes_on_the_results": {"notes": ["Through its 6 O, Al shares a face with 1 V, edges with 3 V, and corners with 6 Ti and 3 V. Through its 6 O, Ti shares a face with 1 V, edges with 3 V, and corners with 6 Al and 3 V. Through its 6 O, V1 shares a face with 1 Al, edges with 3 Ti, and corners with 3 Al and 6 V (V–O–V 126 to 129°). Through its 6 O, V2 shares a face with 1 Ti, edges with 3 Al, and corners with 3 Ti and 6 V (V–O–V 126 to 129°).", "The TiO₂ in the mixture lies 8 meV per atom below its usual form, which is in space group P4_2/mnm (COD 9001681).", "Occupations of the d shells' natural orbitals, out of 1 for each spin, with U = 1.4 eV on Ti and 1 eV on V: Ti, majority 0.28 × 2, 0.22 × 3 and minority 0.28 × 2, 0.16, 0.14 × 2; V1, majority 0.90 × 2, 0.85, 0.19 × 2 and minority 0.16 × 2, 0.06, 0.05 × 2; V2, majority 0.98 × 2, 0.25 × 2, 0.19 and minority 0.21 × 2, 0.09, 0.07 × 2.", "The electrons with a U may settle in several states, and this is the lowest that a search found in this cell."]}, "run_times": {"relaxation_and_ground_state": ["The learned potential PET-OMat, first guess at the structure, which DFT may not use (10 atoms): 8 s on 4 vCPUs (AMD EPYC).", "r²SCAN+U single point, 10 runs: from 8 s to 24 s (both of those: 10 atoms, 98 k-points, spin-polarised) on 4 vCPUs (AMD EPYC), summing to 2.0 min.", "r²SCAN+U single point, 10 runs (spin-polarised): from 7 s (20 atoms, 108 k-points, light settings) to 51 s (20 atoms, 256 k-points) on 16 vCPUs (AMD EPYC), summing to 3.9 min.", "r²SCAN+U search for the lowest filling of the orbitals, 2 runs (spin-polarised, light settings): 10 s (20 atoms, 16 k-points) and 25 s (10 atoms, 3×3×3 k-mesh) on 4 vCPUs (AMD EPYC).", "r²SCAN+U relaxation, 4 runs (spin-polarised): from 16 s (10 atoms, 6×6×6 k-mesh, 7 steps) to 1.8 min (20 atoms, 96 k-points, 13 steps) on 16 vCPUs (AMD EPYC), summing to 4.1 min.", "r²SCAN+U single point with band energies, 2 runs (20 atoms, 256 k-points, spin-polarised): 14 s (bands at 6 k-points) and 32 s (bands at 118 k-points) on 16 vCPUs (AMD EPYC).", "Together these used 2.5 vCPU-hours."]}}